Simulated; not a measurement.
{"material": "amorphous Ca₀.₉La₀.₁O₁.₀₅ on GaN", "family": "amorphous insulators on GaN and silicon carbide", "design": {"channel": "GaN", "host": "Ca", "guest": "La", "share": 0.1, "nitrogen": 0}, "what": "one periodic stack of partly crystallised Ca₀.₉La₀.₁O₁.₀₅ and GaN(0001), with two interfaces", "formula": "Ca50Ga120La6H18N120O68", "method": "Quenched from the melt with the learned potential PET-MAD, and partly relaxed in r²SCAN with the channel's inner planes held. The barriers use this stack's line-up, HSE06 edges for the channel, and dielectric-dependent PBE0 edges for the vibrating glass. The channel is two mirrored halves, whose backs are capped with hydrogen and face each other across a gap.", "check_against_measurements": {"summary": "Barriers for holes were compared with 18 photoemission values from three groups, mostly of simple oxides on GaN. A change of insulator within one group's values was 0.63 eV off, against 1.03 eV for predicting no change, but among the metal oxides alone it was hardly better than predicting no change. Barriers for electrons failed the same check (1.6 eV off, no better than no change), and oxynitrides, the interface's own dipole and the other properties are unchecked.", "properties": {"barrier for holes": {"bar": "missed, with an error in a change of 0.63 eV, where 0.5 was allowed and predicting no change gives 1.03", "least_change_taken_as_resolved": "0.65 eV"}}, "failed": {"barrier for electrons": "an error in a change of 1.63 eV, against a bar of 0.50 and 1.60 for predicting no change"}}, "known_limit": "Against 12 measured cases on GaN and SiC, ten of this method's conduction edges were within about 0.8 eV, as often high as low. MgO's was about 3 eV too low, and that of an oxide of Al and Ti 1.5 eV too high. So a change in the barrier for electrons between insulators was no better than predicting none.", "caveats": ["By our own rule, a cell is partly crystallised if its cations' strongest Bragg peak is over half a perfect crystal's. Glassy ones have 0.15 to 0.4 of it, and some lie between.", "The hybrid's gaps of these glasses can miss those of real films by about 2 eV either way. Silica's is 9.9 eV against a measured 8.9 (Afanas'ev and Stesmans, 2000), and MgO's barriers on GaN are 2.3 eV for holes and 0.1 for electrons, against a measured 1.2 and 2.8 (Supardan and colleagues, 2019)."], "caution": "Some of these results are doubtful; see the notes after them.", "quench_ps": 14.1, "partly_crystallised": true, "strongest_bragg_peak_of_the_cations": 0.919, "barriers_ev": {"electrons": 1.354, "holes": 0.202}, "r2scan_gap_at_one_k_point_ev": 1.281, "largest_force_left_ev_angstrom": 0.072, "structure_from_learned_potential": {"lattice_angstrom": [[9.567, 5.524, 0.0], [-9.567, 5.524, 0.0], [0.0, 0.0, 50.843]], "sites_fractional": [["Ga", 0.008, 0.5194, 0.5543], ["Ga", 0.1677, 0.8345, 0.5448], ["Ga", 0.0145, 0.0005, 0.554], ["Ga", 0.1549, 0.3301, 0.5542], ["Ga", 0.3477, 0.6677, 0.554], ["Ga", 0.3416, 0.186, 0.554], ["Ga", 0.5012, 0.5013, 0.5452], ["Ga", 0.6752, 0.853, 0.5542], ["Ga", 0.4883, 0.9974, 0.5542], ["Ga", 0.6808, 0.3341, 0.554], ["Ga", 0.8213, 0.6636, 0.5542], ["Ga", 0.8345, 0.1681, 0.5448], ["N", 0.1816, 0.6727, 0.5389], ["N", 0.3305, 0.011, 0.5393], ["N", 0.17, 0.1728, 0.5401], ["N", 0.3276, 0.493, 0.5394], ["N", 0.5036, 0.8399, 0.5401], ["N", 0.5151, 0.3397, 0.5388], ["N", 0.6638, 0.6778, 0.5393], ["N", 0.8485, 0.0062, 0.5389], ["N", 0.661, 0.1597, 0.5393], ["N", 0.8366, 0.5062, 0.5401], ["N", 0.9941, 0.8261, 0.5393], ["N", 0.9975, 0.3445, 0.5394], ["Ga", 0.1685, 0.6654, 0.5003], ["Ga", 0.335, 0.0032, 0.5005], ["Ga", 0.1671, 0.1675, 0.5017], ["Ga", 0.3308, 0.4991, 0.5005], ["Ga", 0.5005, 0.8342, 0.5017], ["Ga", 0.5019, 0.3323, 0.5003], ["Ga", 0.6682, 0.6699, 0.5005], ["Ga", 0.8352, 0.9988, 0.5003], ["Ga", 0.6639, 0.1657, 0.5004], ["Ga", 0.8337, 0.5007, 0.5017], ["Ga", 0.9971, 0.8322, 0.5004], ["Ga", 0.0018, 0.3368, 0.5005], ["N", 0.0, 0.5, 0.4882], ["N", 0.1667, 0.8333, 0.4882], ["N", 0.0, 0.0, 0.4882], ["N", 0.1667, 0.3333, 0.4882], ["N", 0.3333, 0.6667, 0.4882], ["N", 0.3333, 0.1667, 0.4882], ["N", 0.5, 0.5, 0.4882], ["N", 0.6667, 0.8333, 0.4882], ["N", 0.5, 0.0, 0.4882], ["N", 0.6667, 0.3333, 0.4882], ["N", 0.8333, 0.6667, 0.4882], ["N", 0.8333, 0.1667, 0.4882], ["Ga", 0.0, 0.5, 0.4497], ["Ga", 0.1667, 0.8333, 0.4497], ["Ga", 0.0, 0.0, 0.4497], ["Ga", 0.1667, 0.3333, 0.4497], ["Ga", 0.3333, 0.6667, 0.4497], ["Ga", 0.3333, 0.1667, 0.4497], ["Ga", 0.5, 0.5, 0.4497], ["Ga", 0.6667, 0.8333, 0.4497], ["Ga", 0.5, 0.0, 0.4497], ["Ga", 0.6667, 0.3333, 0.4497], ["Ga", 0.8333, 0.6667, 0.4497], ["Ga", 0.8333, 0.1667, 0.4497], ["N", 0.1667, 0.6667, 0.4371], ["N", 0.3333, 1.0, 0.4371], ["N", 0.1667, 0.1667, 0.4371], ["N", 0.3333, 0.5, 0.4371], ["N", 0.5, 0.8333, 0.4371], ["N", 0.5, 0.3333, 0.4371], ["N", 0.6667, 0.6667, 0.4371], ["N", 0.8333, 1.0, 0.4371], ["N", 0.6667, 0.1667, 0.4371], ["N", 0.8333, 0.5, 0.4371], ["N", 0.0, 0.8333, 0.4371], ["N", 1.0, 0.3333, 0.4371], ["Ga", 0.1667, 0.6667, 0.3986], ["Ga", 0.3333, 1.0, 0.3986], ["Ga", 0.1667, 0.1667, 0.3986], ["Ga", 0.3333, 0.5, 0.3986], ["Ga", 0.5, 0.8333, 0.3986], ["Ga", 0.5, 0.3333, 0.3986], ["Ga", 0.6667, 0.6667, 0.3986], ["Ga", 0.8333, 1.0, 0.3986], ["Ga", 0.6667, 0.1667, 0.3986], ["Ga", 0.8333, 0.5, 0.3986], ["Ga", 0.0, 0.8333, 0.3986], ["Ga", 1.0, 0.3333, 0.3986], ["N", 0.0, 0.5, 0.386], ["N", 0.1667, 0.8333, 0.386], ["N", 0.0, 0.0, 0.386], ["N", 0.1667, 0.3333, 0.386], ["N", 0.3333, 0.6667, 0.386], ["N", 0.3333, 0.1667, 0.386], ["N", 0.5, 0.5, 0.386], ["N", 0.6667, 0.8333, 0.386], ["N", 0.5, 0.0, 0.386], ["N", 0.6667, 0.3333, 0.386], ["N", 0.8333, 0.6667, 0.386], ["N", 0.8333, 0.1667, 0.386], ["Ga", 0.0, 0.5, 0.3475], ["Ga", 0.1667, 0.8333, 0.3475], ["Ga", 0.0, 0.0, 0.3475], ["Ga", 0.1667, 0.3333, 0.3475], ["Ga", 0.3333, 0.6667, 0.3475], ["Ga", 0.3333, 0.1667, 0.3475], ["Ga", 0.5, 0.5, 0.3475], ["Ga", 0.6667, 0.8333, 0.3475], ["Ga", 0.5, 0.0, 0.3475], ["Ga", 0.6667, 0.3333, 0.3475], ["Ga", 0.8333, 0.6667, 0.3475], ["Ga", 0.8333, 0.1667, 0.3475], ["N", 0.1667, 0.6667, 0.3349], ["N", 0.3333, 1.0, 0.3349], ["N", 0.1667, 0.1667, 0.3349], ["N", 0.3333, 0.5, 0.3349], ["N", 0.5, 0.8333, 0.3349], ["N", 0.5, 0.3333, 0.3349], ["N", 0.6667, 0.6667, 0.3349], ["N", 0.8333, 1.0, 0.3349], ["N", 0.6667, 0.1667, 0.3349], ["N", 0.8333, 0.5, 0.3349], ["N", 0.0, 0.8333, 0.3349], ["N", 1.0, 0.3333, 0.3349], ["H", 0.3333, 1.0, 0.3149], ["H", 0.1667, 0.1667, 0.3149], ["H", 0.3333, 0.5, 0.3149], ["H", 0.5, 0.8333, 0.3149], ["H", 0.6667, 0.6667, 0.3149], ["H", 0.6667, 0.1667, 0.3149], ["H", 0.8333, 0.5, 0.3149], ["H", 0.0, 0.8333, 0.3149], ["H", 1.0, 0.3333, 0.3149], ["Ga", 0.0161, 0.5016, 0.9984], ["Ga", 0.1628, 0.8385, 0.9991], ["Ga", 0.0009, 0.9997, 0.0074], ["Ga", 0.1627, 0.3208, 0.9981], ["Ga", 0.3345, 0.6657, 0.0068], ["Ga", 0.3482, 0.1696, 0.9988], ["Ga", 0.4971, 0.5083, 0.9977], ["Ga", 0.6834, 0.8349, 0.9974], ["Ga", 0.4981, 0.9876, 0.9987], ["Ga", 0.6685, 0.3341, 0.007], ["Ga", 0.8268, 0.6501, 0.9978], ["Ga", 0.8313, 0.1748, 0.9981], ["N", 0.1709, 0.6757, 0.0132], ["N", 0.336, 0.9975, 0.0121], ["N", 0.1761, 0.162, 0.0131], ["N", 0.3255, 0.4926, 0.0128], ["N", 0.5104, 0.828, 0.0127], ["N", 0.5044, 0.344, 0.0128], ["N", 0.669, 0.6642, 0.0118], ["N", 0.8365, 0.0091, 0.0127], ["N", 0.6592, 0.1602, 0.0129], ["N", 0.8442, 0.4954, 0.0131], ["N", 0.9898, 0.8245, 0.0127], ["N", 0.0025, 0.3307, 0.0123], ["Ga", 0.1655, 0.6677, 0.0517], ["Ga", 0.3338, 0.9999, 0.0505], ["Ga", 0.1697, 0.1682, 0.0517], ["Ga", 0.3324, 0.4972, 0.0515], ["Ga", 0.5032, 0.8345, 0.0514], ["Ga", 0.4988, 0.335, 0.0515], ["Ga", 0.6669, 0.6664, 0.0501], ["Ga", 0.8315, 0.0011, 0.0515], ["Ga", 0.6658, 0.1642, 0.0516], ["Ga", 0.8367, 0.5015, 0.0516], ["Ga", 0.9985, 0.8301, 0.0516], ["Ga", 0.0003, 0.3331, 0.0504], ["N", 0.0, 0.5, 0.0637], ["N", 0.1667, 0.8333, 0.0637], ["N", 0.0, 0.0, 0.0637], ["N", 0.1667, 0.3333, 0.0637], ["N", 0.3333, 0.6667, 0.0637], ["N", 0.3333, 0.1667, 0.0637], ["N", 0.5, 0.5, 0.0637], ["N", 0.6667, 0.8333, 0.0637], ["N", 0.5, 0.0, 0.0637], ["N", 0.6667, 0.3333, 0.0637], ["N", 0.8333, 0.6667, 0.0637], ["N", 0.8333, 0.1667, 0.0637], ["Ga", 0.0, 0.5, 0.1022], ["Ga", 0.1667, 0.8333, 0.1022], ["Ga", 0.0, 0.0, 0.1022], ["Ga", 0.1667, 0.3333, 0.1022], ["Ga", 0.3333, 0.6667, 0.1022], ["Ga", 0.3333, 0.1667, 0.1022], ["Ga", 0.5, 0.5, 0.1022], ["Ga", 0.6667, 0.8333, 0.1022], ["Ga", 0.5, 0.0, 0.1022], ["Ga", 0.6667, 0.3333, 0.1022], ["Ga", 0.8333, 0.6667, 0.1022], ["Ga", 0.8333, 0.1667, 0.1022], ["N", 0.1667, 0.6667, 0.1148], ["N", 0.3333, 1.0, 0.1148], ["N", 0.1667, 0.1667, 0.1148], ["N", 0.3333, 0.5, 0.1148], ["N", 0.5, 0.8333, 0.1148], ["N", 0.5, 0.3333, 0.1148], ["N", 0.6667, 0.6667, 0.1148], ["N", 0.8333, 1.0, 0.1148], ["N", 0.6667, 0.1667, 0.1148], ["N", 0.8333, 0.5, 0.1148], ["N", 0.0, 0.8333, 0.1148], ["N", 1.0, 0.3333, 0.1148], ["Ga", 0.1667, 0.6667, 0.1532], ["Ga", 0.3333, 1.0, 0.1532], ["Ga", 0.1667, 0.1667, 0.1532], ["Ga", 0.3333, 0.5, 0.1532], ["Ga", 0.5, 0.8333, 0.1532], ["Ga", 0.5, 0.3333, 0.1532], ["Ga", 0.6667, 0.6667, 0.1532], ["Ga", 0.8333, 1.0, 0.1532], ["Ga", 0.6667, 0.1667, 0.1532], ["Ga", 0.8333, 0.5, 0.1532], ["Ga", 0.0, 0.8333, 0.1532], ["Ga", 1.0, 0.3333, 0.1532], ["N", 0.0, 0.5, 0.1658], ["N", 0.1667, 0.8333, 0.1658], ["N", 0.0, 0.0, 0.1658], ["N", 0.1667, 0.3333, 0.1658], ["N", 0.3333, 0.6667, 0.1658], ["N", 0.3333, 0.1667, 0.1658], ["N", 0.5, 0.5, 0.1658], ["N", 0.6667, 0.8333, 0.1658], ["N", 0.5, 0.0, 0.1658], ["N", 0.6667, 0.3333, 0.1658], ["N", 0.8333, 0.6667, 0.1658], ["N", 0.8333, 0.1667, 0.1658], ["Ga", 0.0, 0.5, 0.2043], ["Ga", 0.1667, 0.8333, 0.2043], ["Ga", 0.0, 0.0, 0.2043], ["Ga", 0.1667, 0.3333, 0.2043], ["Ga", 0.3333, 0.6667, 0.2043], ["Ga", 0.3333, 0.1667, 0.2043], ["Ga", 0.5, 0.5, 0.2043], ["Ga", 0.6667, 0.8333, 0.2043], ["Ga", 0.5, 0.0, 0.2043], ["Ga", 0.6667, 0.3333, 0.2043], ["Ga", 0.8333, 0.6667, 0.2043], ["Ga", 0.8333, 0.1667, 0.2043], ["N", 0.1667, 0.6667, 0.2169], ["N", 0.3333, 1.0, 0.2169], ["N", 0.1667, 0.1667, 0.2169], ["N", 0.3333, 0.5, 0.2169], ["N", 0.5, 0.8333, 0.2169], ["N", 0.5, 0.3333, 0.2169], ["N", 0.6667, 0.6667, 0.2169], ["N", 0.8333, 1.0, 0.2169], ["N", 0.6667, 0.1667, 0.2169], ["N", 0.8333, 0.5, 0.2169], ["N", 0.0, 0.8333, 0.2169], ["N", 1.0, 0.3333, 0.2169], ["H", 0.3333, 1.0, 0.237], ["H", 0.1667, 0.1667, 0.237], ["H", 0.3333, 0.5, 0.237], ["H", 0.5, 0.8333, 0.237], ["H", 0.6667, 0.6667, 0.237], ["H", 0.6667, 0.1667, 0.237], ["H", 0.8333, 0.5, 0.237], ["H", 0.0, 0.8333, 0.237], ["H", 1.0, 0.3333, 0.237], ["O", 0.8438, 0.24, 0.8057], ["O", 0.6225, 0.4208, 0.6387], ["O", 0.209, 0.0858, 0.9172], ["Ca", 0.3471, 0.6455, 0.9371], ["La", 0.8745, 0.0855, 0.8287], ["Ca", 0.4079, 0.6425, 0.6637], ["O", 0.7532, 0.0088, 0.7391], ["O", 0.7223, 0.3101, 0.5881], ["O", 0.8022, 0.205, 0.9638], ["O", 0.015, 0.9788, 0.8635], ["Ca", 0.182, 0.5216, 0.611], ["O", 0.8101, 0.5571, 0.813], ["O", 0.4809, 0.9294, 0.9644], ["Ca", 0.6888, 0.9984, 0.9392], ["O", 0.096, 0.9609, 0.743], ["Ca", 0.0684, 0.9697, 0.663], ["O", 0.513, 0.197, 0.6903], ["O", 0.048, 0.5958, 0.5876], ["O", 0.9573, 0.0826, 0.6379], ["O", 0.853, 0.5417, 0.6915], ["O", 0.3781, 0.6335, 0.739], ["O", 0.146, 0.8987, 0.8076], ["O", 0.7594, 0.6417, 0.5884], ["Ca", 0.205, 0.8609, 0.7647], ["O", 0.4669, 0.5401, 0.9634], ["O", 0.8947, 0.4308, 0.9135], ["O", 0.7161, 0.9311, 0.5876], ["Ca", 0.1125, 0.8654, 0.887], ["Ca", 0.1851, 0.867, 0.6108], ["Ca", 0.9246, 0.4455, 0.825], ["Ca", 0.179, 0.5397, 0.764], ["Ca", 0.071, 0.3057, 0.6633], ["O", 0.3814, 0.2629, 0.5873], ["Ca", 0.9616, 0.4285, 0.7145], ["O", 0.6358, 0.086, 0.6388], ["Ca", 0.2983, 0.756, 0.7142], ["O", 0.6231, 0.7377, 0.6394], ["O", 0.1427, 0.2614, 0.9643], ["Ca", 0.6048, 0.7847, 0.7246], ["Ca", 0.0081, 0.6516, 0.9405], ["La", 0.6046, 0.4452, 0.8272], ["Ca", 0.7361, 0.6432, 0.6665], ["O", 0.3302, 0.672, 0.8631], ["La", 0.4752, 0.8933, 0.8804], ["Ca", 0.2107, 0.7532, 0.8326], ["Ca", 0.7937, 0.8666, 0.8853], ["Ca", 0.077, 0.6456, 0.6622], ["Ca", 0.6731, 0.6486, 0.9385], ["Ca", 0.2822, 0.4321, 0.7149], ["O", 0.2894, 0.0714, 0.638], ["Ca", 0.3477, 0.329, 0.9399], ["O", 0.4394, 0.5058, 0.8313], ["O", 0.0975, 0.6595, 0.7403], ["O", 0.3295, 0.2843, 0.867], ["Ca", 0.4761, 0.2232, 0.8855], ["La", 0.3409, 0.9899, 0.9385], ["O", 0.7558, 0.8611, 0.9639], ["Ca", 0.2849, 0.0662, 0.7138], ["O", 0.5561, 0.7612, 0.9105], ["O", 0.9114, 0.0902, 0.9163], ["O", 0.2347, 0.761, 0.9163], ["Ca", 0.4065, 0.9734, 0.6627], ["O", 0.9539, 0.4043, 0.6378], ["O", 0.7969, 0.5751, 0.9645], ["Ca", 0.9867, 0.7633, 0.7154], ["O", 0.2938, 0.7558, 0.6385], ["O", 0.4166, 0.1959, 0.965], ["O", 0.0181, 0.3277, 0.8617], ["Ca", 0.8481, 0.8544, 0.6116], ["Ca", 0.5142, 0.8556, 0.6115], ["Ca", 0.5215, 0.5306, 0.6122], ["O", 0.6805, 0.3414, 0.8612], ["O", 0.0874, 0.5294, 0.965], ["Ca", 0.8444, 0.521, 0.6119], ["O", 0.1315, 0.8637, 0.9646], ["Ca", 0.8526, 0.193, 0.6109], ["O", 0.8611, 0.8652, 0.6917], ["La", 0.454, 0.5507, 0.8752], ["O", 0.5199, 0.8634, 0.6906], ["Ca", 0.6071, 0.0819, 0.7189], ["O", 0.0254, 0.6624, 0.8614], ["O", 0.8558, 0.9072, 0.8062], ["O", 0.3087, 0.4251, 0.6387], ["O", 0.8641, 0.2015, 0.6874], ["O", 0.3851, 0.9664, 0.7372], ["O", 0.4278, 0.9765, 0.5886], ["Ca", 0.9951, 0.9695, 0.9412], ["Ca", 0.1817, 0.1875, 0.6116], ["Ca", 0.6443, 0.4031, 0.7134], ["O", 0.9033, 0.7694, 0.9145], ["Ca", 0.9134, 0.7722, 0.829], ["O", 0.6961, 0.645, 0.8627], ["Ca", 0.5138, 0.1915, 0.6113], ["O", 0.5185, 0.5127, 0.695], ["O", 0.574, 0.4212, 0.9153], ["Ca", 0.6895, 0.3315, 0.9393], ["Ca", 0.0436, 0.0156, 0.7823], ["O", 0.058, 0.9766, 0.5879], ["O", 0.1464, 0.561, 0.8077], ["Ca", 0.7431, 0.9765, 0.6654], ["O", 0.1896, 0.2027, 0.6921], ["Ca", 0.802, 0.5473, 0.8857], ["Ca", 0.9594, 0.0931, 0.7161], ["Ca", 0.2195, 0.0806, 0.8369], ["Ca", 0.009, 0.3256, 0.9406], ["O", 0.7066, 0.0034, 0.8664], ["Ca", 0.8394, 0.2136, 0.7623], ["O", 0.1798, 0.8626, 0.6884], ["O", 0.2382, 0.4419, 0.9118], ["Ca", 0.7898, 0.2316, 0.8825], ["O", 0.1837, 0.5304, 0.6877], ["O", 0.9718, 0.7565, 0.6379], ["O", 0.1215, 0.1858, 0.814], ["O", 0.3902, 0.6452, 0.5881], ["O", 0.0936, 0.3075, 0.5886], ["O", 0.3301, 0.9802, 0.8642], ["Ca", 0.7441, 0.2943, 0.663], ["La", 0.1139, 0.2026, 0.8873], ["Ca", 0.1199, 0.5453, 0.8855], ["Ca", 0.409, 0.3129, 0.6649], ["Ca", 0.2093, 0.411, 0.8256], ["O", 0.5754, 0.1125, 0.9126], ["O", 0.0618, 0.3296, 0.742], ["O", 0.7468, 0.3054, 0.7354]]}, "structure_after_r2scan": {"lattice_angstrom": [[9.567, 5.524, 0.0], [-9.567, 5.524, 0.0], [0.0, 0.0, 50.843]], "sites_fractional": [["Ga", 0.0028, 0.5149, 0.5541], ["Ga", 0.1656, 0.8332, 0.5459], ["Ga", 0.0072, 0.994, 0.554], ["Ga", 0.1507, 0.3244, 0.5541], ["Ga", 0.3404, 0.6612, 0.554], ["Ga", 0.3364, 0.1813, 0.5539], ["Ga", 0.4994, 0.5, 0.5462], ["Ga", 0.6696, 0.8478, 0.5541], ["Ga", 0.4841, 0.9914, 0.5541], ["Ga", 0.6734, 0.3276, 0.554], ["Ga", 0.8168, 0.6575, 0.554], ["Ga", 0.8327, 0.167, 0.5458], ["N", 0.1766, 0.67, 0.5391], ["N", 0.3283, 0.0084, 0.5391], ["N", 0.1645, 0.1665, 0.54], ["N", 0.3246, 0.4884, 0.5393], ["N", 0.498, 0.8335, 0.54], ["N", 0.5101, 0.3368, 0.5391], ["N", 0.6615, 0.6753, 0.539], ["N", 0.8434, 0.0034, 0.5392], ["N", 0.6579, 0.1551, 0.5392], ["N", 0.8311, 0.4998, 0.54], ["N", 0.9908, 0.8214, 0.5392], ["N", 0.9953, 0.3422, 0.5391], ["Ga", 0.1682, 0.6655, 0.5007], ["Ga", 0.3344, 0.0029, 0.5007], ["Ga", 0.1664, 0.1667, 0.5018], ["Ga", 0.3305, 0.4984, 0.5008], ["Ga", 0.4998, 0.8334, 0.5018], ["Ga", 0.5015, 0.3323, 0.5007], ["Ga", 0.6676, 0.6695, 0.5007], ["Ga", 0.8348, 0.9987, 0.5008], ["Ga", 0.6637, 0.1651, 0.5007], ["Ga", 0.8331, 0.5, 0.5018], ["Ga", 0.997, 0.8316, 0.5007], ["Ga", 0.0012, 0.3364, 0.5007], ["N", 0.0, 0.5, 0.4882], ["N", 0.1667, 0.8333, 0.4882], ["N", 0.0, 0.0, 0.4882], ["N", 0.1667, 0.3333, 0.4882], ["N", 0.3333, 0.6667, 0.4882], ["N", 0.3333, 0.1667, 0.4882], ["N", 0.5, 0.5, 0.4882], ["N", 0.6667, 0.8333, 0.4882], ["N", 0.5, 0.0, 0.4882], ["N", 0.6667, 0.3333, 0.4882], ["N", 0.8333, 0.6667, 0.4882], ["N", 0.8333, 0.1667, 0.4882], ["Ga", 0.0, 0.5, 0.4497], ["Ga", 0.1667, 0.8333, 0.4497], ["Ga", 0.0, 0.0, 0.4497], ["Ga", 0.1667, 0.3333, 0.4497], ["Ga", 0.3333, 0.6667, 0.4497], ["Ga", 0.3333, 0.1667, 0.4497], ["Ga", 0.5, 0.5, 0.4497], ["Ga", 0.6667, 0.8333, 0.4497], ["Ga", 0.5, 0.0, 0.4497], ["Ga", 0.6667, 0.3333, 0.4497], ["Ga", 0.8333, 0.6667, 0.4497], ["Ga", 0.8333, 0.1667, 0.4497], ["N", 0.1667, 0.6667, 0.4371], ["N", 0.3333, 1.0, 0.4371], ["N", 0.1667, 0.1667, 0.4371], ["N", 0.3333, 0.5, 0.4371], ["N", 0.5, 0.8333, 0.4371], ["N", 0.5, 0.3333, 0.4371], ["N", 0.6667, 0.6667, 0.4371], ["N", 0.8333, 1.0, 0.4371], ["N", 0.6667, 0.1667, 0.4371], ["N", 0.8333, 0.5, 0.4371], ["N", 0.0, 0.8333, 0.4371], ["N", 1.0, 0.3333, 0.4371], ["Ga", 0.1667, 0.6667, 0.3986], ["Ga", 0.3333, 1.0, 0.3986], ["Ga", 0.1667, 0.1667, 0.3986], ["Ga", 0.3333, 0.5, 0.3986], ["Ga", 0.5, 0.8333, 0.3986], ["Ga", 0.5, 0.3333, 0.3986], ["Ga", 0.6667, 0.6667, 0.3986], ["Ga", 0.8333, 1.0, 0.3986], ["Ga", 0.6667, 0.1667, 0.3986], ["Ga", 0.8333, 0.5, 0.3986], ["Ga", 0.0, 0.8333, 0.3986], ["Ga", 1.0, 0.3333, 0.3986], ["N", 0.0, 0.5, 0.386], ["N", 0.1667, 0.8333, 0.386], ["N", 0.0, 0.0, 0.386], ["N", 0.1667, 0.3333, 0.386], ["N", 0.3333, 0.6667, 0.386], ["N", 0.3333, 0.1667, 0.386], ["N", 0.5, 0.5, 0.386], ["N", 0.6667, 0.8333, 0.386], ["N", 0.5, 0.0, 0.386], ["N", 0.6667, 0.3333, 0.386], ["N", 0.8333, 0.6667, 0.386], ["N", 0.8333, 0.1667, 0.386], ["Ga", 0.0, 0.5, 0.3475], ["Ga", 0.1667, 0.8333, 0.3475], ["Ga", 0.0, 0.0, 0.3475], ["Ga", 0.1667, 0.3333, 0.3475], ["Ga", 0.3333, 0.6667, 0.3475], ["Ga", 0.3333, 0.1667, 0.3475], ["Ga", 0.5, 0.5, 0.3475], ["Ga", 0.6667, 0.8333, 0.3475], ["Ga", 0.5, 0.0, 0.3475], ["Ga", 0.6667, 0.3333, 0.3475], ["Ga", 0.8333, 0.6667, 0.3475], ["Ga", 0.8333, 0.1667, 0.3475], ["N", 0.1667, 0.6667, 0.3349], ["N", 0.3333, 1.0, 0.3349], ["N", 0.1667, 0.1667, 0.3349], ["N", 0.3333, 0.5, 0.3349], ["N", 0.5, 0.8333, 0.3349], ["N", 0.5, 0.3333, 0.3349], ["N", 0.6667, 0.6667, 0.3349], ["N", 0.8333, 1.0, 0.3349], ["N", 0.6667, 0.1667, 0.3349], ["N", 0.8333, 0.5, 0.3349], ["N", 0.0, 0.8333, 0.3349], ["N", 1.0, 0.3333, 0.3349], ["H", 0.3333, 1.0, 0.3149], ["H", 0.1667, 0.1667, 0.3149], ["H", 0.3333, 0.5, 0.3149], ["H", 0.5, 0.8333, 0.3149], ["H", 0.6667, 0.6667, 0.3149], ["H", 0.6667, 0.1667, 0.3149], ["H", 0.8333, 0.5, 0.3149], ["H", 0.0, 0.8333, 0.3149], ["H", 1.0, 0.3333, 0.3149], ["Ga", 0.0154, 0.5039, 0.9981], ["Ga", 0.1626, 0.8409, 0.9987], ["Ga", 0.0001, 0.0003, 0.0066], ["Ga", 0.1616, 0.3215, 0.9978], ["Ga", 0.3336, 0.6663, 0.0057], ["Ga", 0.3479, 0.1722, 0.9985], ["Ga", 0.4969, 0.5106, 0.9974], ["Ga", 0.6823, 0.8371, 0.9971], ["Ga", 0.4972, 0.9885, 0.9982], ["Ga", 0.6676, 0.3346, 0.0059], ["Ga", 0.8258, 0.6515, 0.9976], ["Ga", 0.8308, 0.1767, 0.9978], ["N", 0.1711, 0.6776, 0.013], ["N", 0.3361, 1.0, 0.0118], ["N", 0.1752, 0.1629, 0.0129], ["N", 0.3248, 0.4936, 0.0126], ["N", 0.5091, 0.8291, 0.0124], ["N", 0.5045, 0.3458, 0.0127], ["N", 0.6687, 0.6666, 0.0117], ["N", 0.8365, 0.0107, 0.0125], ["N", 0.6585, 0.1611, 0.0127], ["N", 0.8428, 0.4964, 0.0129], ["N", 0.9896, 0.8257, 0.0127], ["N", 0.0023, 0.3329, 0.0121], ["Ga", 0.1658, 0.6681, 0.0513], ["Ga", 0.3339, 0.0001, 0.0502], ["Ga", 0.1696, 0.1681, 0.0513], ["Ga", 0.3322, 0.4974, 0.0511], ["Ga", 0.5029, 0.8342, 0.051], ["Ga", 0.4992, 0.3354, 0.0512], ["Ga", 0.6669, 0.6667, 0.0499], ["Ga", 0.8317, 0.0015, 0.0511], ["Ga", 0.6656, 0.1644, 0.0512], ["Ga", 0.8364, 0.5013, 0.0512], ["Ga", 0.9983, 0.8303, 0.0513], ["Ga", 0.0003, 0.3332, 0.0502], ["N", 0.0, 0.5, 0.0637], ["N", 0.1667, 0.8333, 0.0637], ["N", 0.0, 0.0, 0.0637], ["N", 0.1667, 0.3333, 0.0637], ["N", 0.3333, 0.6667, 0.0637], ["N", 0.3333, 0.1667, 0.0637], ["N", 0.5, 0.5, 0.0637], ["N", 0.6667, 0.8333, 0.0637], ["N", 0.5, 0.0, 0.0637], ["N", 0.6667, 0.3333, 0.0637], ["N", 0.8333, 0.6667, 0.0637], ["N", 0.8333, 0.1667, 0.0637], ["Ga", 0.0, 0.5, 0.1022], ["Ga", 0.1667, 0.8333, 0.1022], ["Ga", 0.0, 0.0, 0.1022], ["Ga", 0.1667, 0.3333, 0.1022], ["Ga", 0.3333, 0.6667, 0.1022], ["Ga", 0.3333, 0.1667, 0.1022], ["Ga", 0.5, 0.5, 0.1022], ["Ga", 0.6667, 0.8333, 0.1022], ["Ga", 0.5, 0.0, 0.1022], ["Ga", 0.6667, 0.3333, 0.1022], ["Ga", 0.8333, 0.6667, 0.1022], ["Ga", 0.8333, 0.1667, 0.1022], ["N", 0.1667, 0.6667, 0.1148], ["N", 0.3333, 1.0, 0.1148], ["N", 0.1667, 0.1667, 0.1148], ["N", 0.3333, 0.5, 0.1148], ["N", 0.5, 0.8333, 0.1148], ["N", 0.5, 0.3333, 0.1148], ["N", 0.6667, 0.6667, 0.1148], ["N", 0.8333, 1.0, 0.1148], ["N", 0.6667, 0.1667, 0.1148], ["N", 0.8333, 0.5, 0.1148], ["N", 0.0, 0.8333, 0.1148], ["N", 1.0, 0.3333, 0.1148], ["Ga", 0.1667, 0.6667, 0.1532], ["Ga", 0.3333, 1.0, 0.1532], ["Ga", 0.1667, 0.1667, 0.1532], ["Ga", 0.3333, 0.5, 0.1532], ["Ga", 0.5, 0.8333, 0.1532], ["Ga", 0.5, 0.3333, 0.1532], ["Ga", 0.6667, 0.6667, 0.1532], ["Ga", 0.8333, 1.0, 0.1532], ["Ga", 0.6667, 0.1667, 0.1532], ["Ga", 0.8333, 0.5, 0.1532], ["Ga", 0.0, 0.8333, 0.1532], ["Ga", 1.0, 0.3333, 0.1532], ["N", 0.0, 0.5, 0.1658], ["N", 0.1667, 0.8333, 0.1658], ["N", 0.0, 0.0, 0.1658], ["N", 0.1667, 0.3333, 0.1658], ["N", 0.3333, 0.6667, 0.1658], ["N", 0.3333, 0.1667, 0.1658], ["N", 0.5, 0.5, 0.1658], ["N", 0.6667, 0.8333, 0.1658], ["N", 0.5, 0.0, 0.1658], ["N", 0.6667, 0.3333, 0.1658], ["N", 0.8333, 0.6667, 0.1658], ["N", 0.8333, 0.1667, 0.1658], ["Ga", 0.0, 0.5, 0.2043], ["Ga", 0.1667, 0.8333, 0.2043], ["Ga", 0.0, 0.0, 0.2043], ["Ga", 0.1667, 0.3333, 0.2043], ["Ga", 0.3333, 0.6667, 0.2043], ["Ga", 0.3333, 0.1667, 0.2043], ["Ga", 0.5, 0.5, 0.2043], ["Ga", 0.6667, 0.8333, 0.2043], ["Ga", 0.5, 0.0, 0.2043], ["Ga", 0.6667, 0.3333, 0.2043], ["Ga", 0.8333, 0.6667, 0.2043], ["Ga", 0.8333, 0.1667, 0.2043], ["N", 0.1667, 0.6667, 0.2169], ["N", 0.3333, 1.0, 0.2169], ["N", 0.1667, 0.1667, 0.2169], ["N", 0.3333, 0.5, 0.2169], ["N", 0.5, 0.8333, 0.2169], ["N", 0.5, 0.3333, 0.2169], ["N", 0.6667, 0.6667, 0.2169], ["N", 0.8333, 1.0, 0.2169], ["N", 0.6667, 0.1667, 0.2169], ["N", 0.8333, 0.5, 0.2169], ["N", 0.0, 0.8333, 0.2169], ["N", 1.0, 0.3333, 0.2169], ["H", 0.3333, 1.0, 0.237], ["H", 0.1667, 0.1667, 0.237], ["H", 0.3333, 0.5, 0.237], ["H", 0.5, 0.8333, 0.237], ["H", 0.6667, 0.6667, 0.237], ["H", 0.6667, 0.1667, 0.237], ["H", 0.8333, 0.5, 0.237], ["H", 0.0, 0.8333, 0.237], ["H", 1.0, 0.3333, 0.237], ["O", 0.8453, 0.2507, 0.8041], ["O", 0.5948, 0.3917, 0.6385], ["O", 0.212, 0.0969, 0.9166], ["Ca", 0.3476, 0.6579, 0.9362], ["La", 0.8823, 0.1056, 0.8288], ["Ca", 0.3777, 0.6133, 0.6641], ["O", 0.713, 0.9737, 0.7375], ["O", 0.7024, 0.2923, 0.588], ["O", 0.8013, 0.2102, 0.9637], ["O", 0.0151, 0.9921, 0.863], ["Ca", 0.1589, 0.5, 0.6115], ["O", 0.8047, 0.5703, 0.8113], ["O", 0.478, 0.9307, 0.9638], ["Ca", 0.6875, 0.005, 0.9385], ["O", 0.0633, 0.9343, 0.7429], ["Ca", 0.0396, 0.9423, 0.6633], ["O", 0.4807, 0.1649, 0.6902], ["O", 0.0333, 0.5853, 0.5877], ["O", 0.9299, 0.0547, 0.6375], ["O", 0.8206, 0.5073, 0.6911], ["O", 0.34, 0.5971, 0.7386], ["O", 0.1391, 0.9049, 0.8076], ["O", 0.7435, 0.6228, 0.5875], ["Ca", 0.1655, 0.8268, 0.7658], ["O", 0.467, 0.5468, 0.9634], ["O", 0.894, 0.4412, 0.9132], ["O", 0.7002, 0.9169, 0.5878], ["Ca", 0.1108, 0.8758, 0.8864], ["Ca", 0.1549, 0.834, 0.6119], ["Ca", 0.9166, 0.4556, 0.8236], ["Ca", 0.1432, 0.5065, 0.7643], ["Ca", 0.0412, 0.2757, 0.6634], ["O", 0.367, 0.2515, 0.5875], ["Ca", 0.9272, 0.3935, 0.715], ["O", 0.6083, 0.0576, 0.6385], ["Ca", 0.2622, 0.723, 0.7148], ["O", 0.5947, 0.7102, 0.6392], ["O", 0.139, 0.2614, 0.964], ["Ca", 0.5665, 0.7486, 0.7244], ["Ca", 0.0067, 0.6602, 0.9402], ["La", 0.6011, 0.4575, 0.8275], ["Ca", 0.7047, 0.6131, 0.6669], ["O", 0.3266, 0.6816, 0.8629], ["La", 0.475, 0.9059, 0.8794], ["Ca", 0.2074, 0.7628, 0.8323], ["Ca", 0.7948, 0.8806, 0.8851], ["Ca", 0.0454, 0.614, 0.663], ["Ca", 0.6737, 0.6582, 0.9382], ["Ca", 0.2476, 0.3979, 0.7149], ["O", 0.2637, 0.0457, 0.6377], ["Ca", 0.3472, 0.3376, 0.9394], ["O", 0.4431, 0.5262, 0.8305], ["O", 0.0613, 0.6254, 0.7402], ["O", 0.333, 0.3011, 0.8663], ["Ca", 0.475, 0.2341, 0.8847], ["La", 0.3405, 0.9979, 0.938], ["O", 0.7541, 0.8675, 0.9635], ["Ca", 0.25, 0.0338, 0.7142], ["O", 0.557, 0.7741, 0.9104], ["O", 0.9116, 0.101, 0.916], ["O", 0.2314, 0.7702, 0.9157], ["Ca", 0.3757, 0.9437, 0.6632], ["O", 0.9275, 0.3787, 0.6372], ["O", 0.7943, 0.5792, 0.9641], ["Ca", 0.9526, 0.733, 0.7159], ["O", 0.2641, 0.7263, 0.6381], ["O", 0.4172, 0.2046, 0.9647], ["O", 0.0174, 0.3392, 0.8613], ["Ca", 0.8249, 0.8314, 0.6119], ["Ca", 0.4927, 0.8333, 0.6118], ["Ca", 0.491, 0.4983, 0.6132], ["O", 0.6824, 0.354, 0.8609], ["O", 0.0858, 0.5356, 0.9647], ["Ca", 0.8229, 0.4991, 0.6121], ["O", 0.1312, 0.8709, 0.9644], ["Ca", 0.8228, 0.161, 0.6121], ["O", 0.8307, 0.8347, 0.691], ["La", 0.4572, 0.5644, 0.8748], ["O", 0.4832, 0.8304, 0.6904], ["Ca", 0.568, 0.0467, 0.7195], ["O", 0.0216, 0.6724, 0.861], ["O", 0.8642, 0.9311, 0.8053], ["O", 0.2801, 0.3952, 0.6383], ["O", 0.8344, 0.1721, 0.6868], ["O", 0.3458, 0.9314, 0.7378], ["O", 0.4137, 0.9585, 0.5877], ["Ca", 0.9983, 0.9841, 0.9405], ["Ca", 0.1607, 0.1662, 0.6117], ["Ca", 0.6125, 0.3709, 0.7134], ["O", 0.9031, 0.7798, 0.9143], ["Ca", 0.9083, 0.7851, 0.8281], ["O", 0.6977, 0.6591, 0.8624], ["Ca", 0.4916, 0.1686, 0.6117], ["O", 0.487, 0.4824, 0.6946], ["O", 0.573, 0.4334, 0.9147], ["Ca", 0.6877, 0.342, 0.9385], ["Ca", 0.0503, 0.0326, 0.7813], ["O", 0.0384, 0.9583, 0.5879], ["O", 0.1397, 0.5717, 0.807], ["Ca", 0.7124, 0.9466, 0.6663], ["O", 0.157, 0.1693, 0.6913], ["Ca", 0.8028, 0.5602, 0.8851], ["Ca", 0.9242, 0.0572, 0.7166], ["Ca", 0.2184, 0.0911, 0.8364], ["Ca", 0.0083, 0.3332, 0.9404], ["O", 0.7079, 0.0178, 0.8663], ["Ca", 0.8033, 0.1773, 0.7624], ["O", 0.1471, 0.8313, 0.6884], ["O", 0.2348, 0.4501, 0.9121], ["Ca", 0.7901, 0.2439, 0.8824], ["O", 0.1512, 0.498, 0.6875], ["O", 0.9441, 0.728, 0.6375], ["O", 0.1295, 0.2049, 0.8136], ["O", 0.3699, 0.6268, 0.588], ["O", 0.0791, 0.2899, 0.5877], ["O", 0.3291, 0.9913, 0.864], ["Ca", 0.7162, 0.2669, 0.6634], ["La", 0.1151, 0.2162, 0.8868], ["Ca", 0.1172, 0.5567, 0.8854], ["Ca", 0.378, 0.2803, 0.6654], ["Ca", 0.2126, 0.4297, 0.8263], ["O", 0.5725, 0.1221, 0.9123], ["O", 0.0269, 0.2901, 0.7419], ["O", 0.7116, 0.2703, 0.7353]]}, "definitions": "The barrier for holes is the channel's valence edge less the insulator's, and that for electrons is the insulator's conduction edge less the channel's. By our own rule, the glass's valence edge passes over one filled level for every 20 anions, which in oxides usually puts it 0.2 to 0.7 eV under the highest, and with nitrogen can put it further. Its conduction edge passes over up to as many empty levels that are spread over fewer than ten atoms.", "notes_on_the_results": {"caveats": ["Half or more of this design's stacks partly crystallised, so its mean barriers aren't those of a wholly amorphous insulator."]}, "run_times": ["r²SCAN and HSE06 on the channel's crystal (4 atoms): 11 s on 16 vCPUs (Intel Xeon).", "melt, quench and vibrations of the glass with PET-MAD, 6 runs (115 atoms): 1,669 to 2,412 s each on 4 vCPUs (AMD EPYC).", "r²SCAN relaxation of the glass in the DFT code, 6 runs (115 atoms): 158 to 982 s each on 16 vCPUs (Intel Xeon).", "levels of the glass in the DFT code, once with HSE06 and twice with dielectric-dependent PBE0, 6 runs (115 atoms): 371 to 755 s each on 16 vCPUs (AMD EPYC, Intel Xeon).", "melt and quench of the insulator on the channel with PET-MAD, 10 runs (292 atoms): 923 to 1,870 s each on 16 vCPUs (AMD EPYC, Intel Xeon).", "r²SCAN relaxation of the stack in the DFT code, 10 runs (382 atoms): 639 to 1,690 s each on 16 vCPUs (Intel Xeon)."]}